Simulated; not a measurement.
{"formula": "Hf3Se", "space_group": "I-4", "property": "Bader charges", "method": {"name": "r²SCAN, with Bader's analysis of the density", "program": "our DFT code", "known_error": "In our tests on over 100 crystals, our DFT code's and VASP's mean charges of an element differed by 0.01 e in the median, and by about 0.3 e at most, in perchlorates, where our DFT code's match a calculation with all the electrons."}, "notes": ["Sites are numbered by element in the order of the structure's list, and are given only where an element's atoms differ by 0.05 e or more.", "A Bader charge is not an oxidation state: in a salt it's usually smaller, and in an alloy it also counts how the atoms share the space.", "Our own script averages the atoms' charges, and gives any maximum of the density on a bond between two like atoms of a non-metal or metalloid to those atoms.", "Electrons between the atoms, as in an electride, count as an atom's unless the density has a maximum there.", "The values leave out spin–orbit coupling."], "values": {"mean_charges_e": {"Hf": 0.56, "Se": -1.68}, "charges_of_unlike_sites_e": {"Hf1": 0.77, "Hf2": 0.49, "Hf3": 0.42}, "mean_basin_volumes_Å3": {"Hf": 19.1, "Se": 22.6}}, "structure": {"cell": {"a": 10.959, "c": 5.318}, "sites": [["Hf", "8g", 0.0201, 0.1382, 0.2299], ["Hf", "8g", 0.085, 0.6034, 0.0315], ["Hf", "8g", 0.1825, 0.717, 0.5025], ["Se", "8g", 0.0363, 0.2109, 0.7258]], "relaxed_in": "r²SCAN", "starting_structure": "a calculated one from the Alexandria database"}, "ground_state": {"method": "r²SCAN", "program": "our DFT code", "energy_above_hull_meV_per_atom": 77, "magnetic_order": "none"}, "run_times": {"this_property": ["Our DFT code, r²SCAN single point with Bader charges (16 atoms, 320 k-points): 1.7 min on 16 vCPUs (Intel Xeon)."]}}